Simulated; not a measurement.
{"formula": "SiSeS", "space_group": "Ima2", "property": "refractive index and optical absorption", "method": {"name": "r²SCAN+rVV10 by independent particles, moved to HSE06's gap, without excitons, local fields, phonons or spin–orbit coupling", "program": "dft", "known_error": "In our tests on 54 crystals with direct gaps over 1.2 eV, it missed the refractive index measured below the gap by 3% on average, while Abbe numbers were about a quarter too high, and absorption near the edge was often only half the measured."}, "notes": ["Local fields would lower the index and the absorption most for light polarised perpendicular to its chains.", "The onsets share the error of HSE06's gap. In our tests on 150 semiconductors to which it gave 1 to 4 eV, HSE06 missed the measured gap by 0.3 eV on average, and was up to about 1 eV too narrow in ionic ones.", "Coordinates of k are in the reciprocal axes of the conventional cell.", "The remaining notes are on the crystal's structure and ground state.", "The gap in r²SCAN+rVV10 is typically 20 to 30% too narrow, by our tests."], "values": {"refractive_index_at_long_wavelengths": 2.17, "electronic_permittivity": 4.72, "refractive_index_at_589_nm": 2.25, "refractive_index_at_589_nm_by_polarisation": {"along a": 2.4, "along b": 2.17, "along c": 2.16}, "birefringence_at_long_wavelengths": 0.22, "birefringence_at_589_nm": 0.239, "abbe_number": 21, "onset_of_direct_absorption_at_1_per_μm_eV": 3.9, "onset_above_band_gap_eV": 0.7, "onset_of_direct_absorption_at_10_per_μm_eV": 4.46, "direct_absorption_at_589_nm_per_μm": 0, "efficiency_of_an_ideal_solar_cell_0.5_μm_thick_by_direct_absorption_percent": 0.3}, "structure": {"cell": {"a": 5.672, "b": 5.731, "c": 9.7}, "sites": [["Si", "4a", 0, 0, 0], ["Se", "4b", 0.25, 0.2289, 0.1238], ["S", "4b", 0.25, 0.6974, 0.383]], "relaxed_in": "r²SCAN+rVV10", "starting_structure": "a calculated one from the Open Quantum Materials Database"}, "ground_state": {"method": "r²SCAN+rVV10", "program": "dft", "energy_above_hull_meV_per_atom": 15, "magnetic_order": "none"}, "notes_on_the_results": {"notes": ["Every transition is moved up by 0.67 eV, which makes the least direct gap 3.37 eV, as in HSE06. The band gap in HSE06 is 3.21 eV, and without phonons nothing is absorbed between the two.", "The transition across r²SCAN+rVV10's least direct gap, at the zone-boundary point k = (0, 0, 1), is forbidden or nearly so: its Kane energy 2|p|²/m is under 0.01 eV. The first transition at that point whose mean Kane energy is 1 eV or more lies 1.34 eV higher.", "Direct absorption that is under 1 per μm, but can still matter in a thick piece, begins at the least direct gap of 3.37 eV.", "Some polarisation reaches 1 per μm at 3.75 eV, and at 4.10 eV all of them do, a spread of 0.35 eV. By axis, it is first reached at 4.10 eV along a, 3.94 eV along b and 3.75 eV along c.", "Up to 10 eV, the mean ε₂, smoothed, has peaks of 8.0 at 6.1 eV and 9.9 at 7.8 eV."]}, "run_times": {"this_property": ["HSE06 single point with band energies (6 atoms, 4×4×4 k-mesh, bands at 1 k-point): 13 s on 16 vCPUs (AMD EPYC).", "r²SCAN+rVV10 single point with independent-particle optics, 2 runs (6 atoms, 5×5×5 k-mesh): 22 s (1 k-point for the optics, 13 empty bands) and 2.4 min (30 empty bands) on 4 vCPUs (AMD EPYC).", "Together these used 14 vCPU-minutes."]}}